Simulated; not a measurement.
{"formula": "Ba2Cu3O4Cl2", "space_group": "I4/mmm", "property": "sound speeds, the Debye temperature, and rough estimates of the thermal conductivity", "method": {"name": "Christoffel's equation for sound, starting from the crystal as relaxed in rev-vdW-DF2", "program": "VASP 6.6.1", "run_in": "rev-vdW-DF2", "by_quantity": ["Debye temperature, longitudinal speed of sound, transverse speed of sound: rev-vdW-DF2, from the elastic constants"], "in_general": "The elastic constants, from strained cells in the ground state's own method, give the speeds and the Debye temperature. Cahill's model gives the conductivity of a glass, and Slack's formula a rough one for the crystal, with no scattering calculated and the anharmonicity guessed from Poisson's ratio. In our test on 51 measured crystals, with r²SCAN's elastic constants, Slack's was typically off by a factor of 2.6, either way. The ground state's own program gives the stresses. Our own scripts fit the elastic constants to them, and apply the published formulas.", "caveats": ["The ground state's runs didn't search the filling of the open d or f shell, so a state of lower energy, perhaps with a gap, may have been missed."]}, "structure": {"cell": {"a": 5.532, "c": 13.891}, "sites": [["Ba", "4e", 0, 0, 0.3603], ["Cu", "2a", 0, 0, 0], ["Cu", "4c", 0, 0.5, 0], ["O", "8h", 0.2449, 0.2449, 0], ["Cl", "4d", 0, 0.5, 0.25]], "relaxed_in": "rev-vdW-DF2", "starting_structure": "a measured one from the Crystallography Open Database"}, "values": {"longitudinal_sound_speed_of_a_polycrystal_in_km/s": 4.22, "shear_sound_speed_of_a_polycrystal_in_km/s": 2.19, "Debye_mean_of_the_sound_speeds_in_km/s": 2.29, "highest_sound_speed_in_any_direction_in_km/s": 5.94, "lowest_sound_speed_in_any_direction_in_km/s": 1.72, "acoustic_impedance_of_a_polycrystal_in_MRayl": 19.8, "Debye_temperature_from_the_elastic_constants_in_K": 254, "least_lattice_thermal_conductivity_at_300_K_by_Cahill's_model_in_W/(m_K)": 0.63, "lattice_thermal_conductivity_at_300_K_by_Slack's_formula_in_W/(m_K)": null}, "notes_on_the_results": {"notes": ["Sound, from the elastic constants by VASP's rev-vdW-DF2: in a polycrystal 4.22 km/s lengthwise and 2.19 in shear, from a bulk modulus of 53.4 GPa, a shear modulus of 22.6 GPa and a density of 4.69 g/cm³. Its acoustic impedance is 19.8 MRayl.", "The three waves' speeds in km/s are 5.94, 2.38 and 1.72 along a; 2.78, 1.72 and 1.72 along c. Over all directions they range from 1.72 to 5.94.", "Debye temperature: 254 K, from a mean speed of 2.29 km/s, which is over the single crystal's directions and weights the slowest waves most.", "Cahill's model gives 0.63 W/(m K) at 300 K for the conductivity that its lattice would have as a glass, which is roughly the least that it could have.", "In rev-vdW-DF2 it is a metal, whose electrons carry and scatter heat, so Slack's estimate is left out."]}, "run_times": {"this_calculation": ["The learned potential PET-OMat, finite-difference Hessian to precondition DFT's relaxation, 5 runs (11 atoms): 13 to 14 s each on 4 vCPUs (AMD EPYC), summing to 68 s.", "VASP, rev-vdW-DF2 relaxation in a fixed cell for the elastic constants, 5 runs (11 atoms, 11×11×11 k-mesh, spin-polarised): from 14 min (2 steps) to 6.0 h (4 steps) on 16 vCPUs, summing to 10 h.", "Together these used 161 vCPU-hours."]}}